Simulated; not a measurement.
{"formula": "PdS", "space_group": "P4_2/m", "property": "relaxed structure and ground state", "method": {"name": "r²SCAN", "program": "dft", "in_general": "The crystal is relaxed with density functional theory in a plane-wave PAW code, using r²SCAN, a meta-GGA functional, with spin. DFT starts from a learned potential's guess (PET-MAD or PET-OMat) where that lies near the starting structure, and from the starting structure too where the guess goes far. A few collinear magnetic orders are tried wherever a moment survives, and the relaxation keeps the starting symmetry unless such an order lowers it. All this is at 0 K, for perfectly ordered crystals, without zero-point energy, spin–orbit coupling, a Hubbard U or long-range dispersion forces."}, "structure": {"cell": {"a": 6.474, "c": 6.636}, "sites": [["Pd", "2c", 0, 0.5, 0], ["Pd", "2e", 0, 0, 0.25], ["Pd", "4j", 0.4681, 0.2573, 0], ["S", "8k", 0.193, 0.3079, 0.2287]], "relaxed_in": "r²SCAN", "starting_structure": "a measured one from the Crystallography Open Database", "before_relaxation": {"space_group": "P4_2/m", "cell": {"a": 6.429, "c": 6.611}, "sites": [["Pd", "2c", 0, 0.5, 0], ["Pd", "2e", 0, 0, 0.25], ["Pd", "4j", 0.4678, 0.2571, 0], ["S", "8k", 0.1936, 0.3075, 0.229]]}}, "values": {"volume_Å3_per_atom": 17.38, "density_g_per_cm3": 6.61, "formation_energy_eV_per_atom": -0.467, "cohesive_energy_eV_per_atom": 3.99, "band_gap_eV": 0.17, "least_direct_gap_eV": 0.29, "magnetic_order": "none"}, "measured": ["Measured at an unlisted temperature: a = 6.429 Å and c = 6.611 Å (Brese et al., Acta Crystallographica C, 1985; COD 9013399). The relaxed volume is 1.8% larger. In the measured cell, the relaxed fractional coordinates put every atom within 0.01 Å of its measured place."], "notes_on_the_results": {"notes": ["Relaxed PdS: space group P4_2/m, 16 atoms in the primitive cell, 17.38 Å³ per atom, 6.61 g/cm³", "Neighbours: Pd1 has 4 S at 2.33 Å [PdS₄ square, angles 81 to 99°]. Pd2 has 4 S at 2.36 Å [PdS₄ square]. Pd3 has 4 S (2 at 2.35 and 2 at 2.36 Å) [PdS₄ square, angles 80 to 100°]. S has 4 Pd (1 at 2.33, 1 at 2.35 and 2 at 2.36 Å). The shortest Pd–Pd distance is 3.17 Å.", "Formation energy: −0.467 eV per atom, from fcc Pd (space group Fm-3m, ferromagnetic in r²SCAN, unlike the real metal; the moments lower it by about 10 meV per atom) and orthorhombic S₈ (space group Fddd).", "Magnetism: no moments survive from a start with parallel spins.", "Band gap (r²SCAN): 0.17 eV, indirect, from Z to Γ. The least direct gap is 0.29 eV, at Γ."]}, "run_times": {"this_calculation": ["r²SCAN single point, 4 runs (16 atoms): from 9 s (128 k-points) to 10 s (48 k-points, light settings) on 4 vCPUs, summing to 39 s.", "r²SCAN relaxation (16 atoms, 96 k-points, 5 steps): 27 s on 4 vCPUs (Intel Xeon Platinum 8259CL).", "r²SCAN single point with band energies, 2 runs (16 atoms, 96 k-points): 8 s (bands at 6 k-points) and 31 s (bands at 87 k-points) on 4 vCPUs.", "Together these used 7.0 vCPU-minutes."]}}